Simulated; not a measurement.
{"property": "XPS core-level shifts at a defect", "host": "hexagonal La₂O₃", "formula": "La2O3", "space_group": "P-3m1", "defect": "Al on a site of La next to Ge on a site of La", "symbol": "Al_La–Ge_La(-3)", "charge": -3, "series": ["Core-level shifts of Al in hexagonal La₂O₃", "Core-level shifts of Ge in hexagonal La₂O₃", "Core-level shifts of the host's atoms around a guest on a site of La next to Ge on a site of La in hexagonal La₂O₃"], "method": "Every value is calculated by DFT, and not measured, in the plane-wave PAW program VASP 6.6.1. The cell has 120 sites, on a lattice from r²SCAN in our DFT code, with one mean-value k-point, a cutoff of 410 eV, a finer grid for the density than usual and the PAW files Al_GW, Ge_d_GW, La and O. The start is the lowest state of this charge in an earlier search of many sites, shapes and spins, in r²SCAN and HSE06. Its relaxation is in the meta-GGA r²SCAN, as a closed shell. That state's bonds, charges and core levels are used to choose at most three atoms, within 5.5 Å of the defect. On that structure, r²SCAN, the screened hybrid HSE06 and the GGA PBEsol give each one's binding energy as the difference of two total energies (ΔSCF), without and with a whole core hole. Its electron leaves the cell, the valence electrons relax, and the atoms and the other core electrons are held. The hole has no spin, and there is no spin–orbit coupling. Such an energy holds a constant of the PAW file, so only its shift is given, from a reference in the same supercell. Our own code aligns each cell with the perfect one by its far atoms' core levels, and takes out the potential of a charged defect's images, as Kumagai and Oba's point charges (Phys. Rev. B 89, 195205) in the crystal's calculated static permittivity. Bader charges are from critic2, with the smooth valence density summed in the whole density's basins, so they can differ from all-electron ones. The warm-ups start from neutral atoms' density, which in a charged cell draws a harmless warning from VASP's mixer (BRMIX).", "definitions": "A positive shift is to a higher binding energy. It's that between two peaks of one sample, with one Fermi level, in the limit of few defects. A defect that moves the Fermi level also moves all the peaks together, which isn't counted. A charged defect's own potential is counted, with no screening by free carriers or by a nearby defect of the other sign. The initial-state part is from the Kohn–Sham core level in the ground state, and the screening part is the rest, which is negative where the electrons screen the hole better than at the reference. The final state is the one that an SCF with a closed shell reached, and there are no satellites, widths or intensities. Few atoms lie beside a dilute defect, so a shift doesn't show that its peak could be seen. A small v is a vacancy.", "lab_check": "This method missed its lab check, whose mark was a mean miss of 25%. On 36 shifts of a host's atom with one or two known bonds changed, r²SCAN's mean miss was 0.63 eV, or 56% of the measured shifts' mean size (59% in HSE06 and 52% in PBEsol). Of the 34 that were measured at 0.3 eV or more, it gave 33 the right sign and 1 almost no shift, but it gave the smaller shift of Si–H in silicon the wrong sign. All are lines of O, C, Si, Ge or As, so no metal's line was checked, and none was measured at a lone defect in a bulk crystal. They are of the same bond at a surface, at an interface or in a film, where its strain, screening and charge differ. Our shift was too large in 13 of the 14 where our defect was charged (mostly O–H), and too small in 15 of the 22 where it was neutral. On 6 shifts between two forms of a guest, mostly in heavily doped or implanted samples, r²SCAN's mean miss was 2.55 eV (89%), with every sign right. Most of that miss is from two shifts in SiO₂ between forms of opposite charge, which it made about 2.5 times too large.", "known_error": "In our tests in r²SCAN, a cell about twice as large moved 35 shifts at 16 charged defects by a mean 0.02 eV (1.5% of their mean size) and at most 0.08, and 12 shifts at 6 neutral ones by a mean 0.04 eV (6%) and at most 0.15, at a deep defect in silicon. A cutoff of 600 eV with harder PAW files for the light elements moved 20 shifts by a mean 0.01 eV (0.7%). Like atoms' core levels in the perfect cells differ by up to 0.04 eV, and mostly by under 0.01, so a shift of under 0.1 eV means little. Searching 61 defects again, with three times the random moves, found a lower state at 7 of their 183 stable charges (4%).", "notes": ["In our tests on a few gas molecules, the frozen core of this PAW file for Al put two Al 2p shifts a mean 0.15 eV (12%) off all-electron ΔSCF's in PySCF."], "lines": [{"line": "Al 2p", "atom": "Al1", "which": "the defect's own Al", "neighbours_in_r²SCAN": "4 O at 1.76 to 1.80 Å", "Bader_charge_in_r²SCAN_e": 2.46, "against": "the line of Al_La(0) in the same crystal", "shift_eV": {"r²SCAN": -0.46, "HSE06": -0.47, "PBEsol": -0.44}, "agreement_between_methods": "The three methods agree on the sign. They span 0.03 eV, or 7% of their mean size.", "parts_in_r²SCAN_eV": {"initial_state": -0.42, "screening": -0.04}, "alignment_and_images_included_in_r²SCAN_eV": -0.36, "reference_sites_in_r²SCAN": [{"neighbours": "4 O at 1.79 to 1.82 Å", "Bader_charge_e": 2.47}]}, {"line": "Ge 2p", "atom": "Ge2", "which": "the defect's own Ge", "neighbours_in_r²SCAN": "2 O at 1.96 to 2.09 Å and 1 La at 3.24 Å", "Bader_charge_in_r²SCAN_e": 0.2, "against": "the line of Ge_La(+1) in the same crystal", "shift_eV": {"r²SCAN": -2.76, "HSE06": -2.83, "PBEsol": -2.46}, "agreement_between_methods": "The three methods agree on the sign. They span 0.37 eV, or 14% of their mean size.", "parts_in_r²SCAN_eV": {"initial_state": -1.91, "screening": -0.85}, "alignment_and_images_included_in_r²SCAN_eV": -0.47, "reference_sites_in_r²SCAN": [{"neighbours": "4 O at 1.77 to 1.82 Å", "Bader_charge_e": 2.36}]}, {"line": "O 1s", "atom": "O5", "which": "the O whose bonds the defect changes most, or one of several such, which is on or near a site of its own, 1.8 Å from the nearest part of the defect", "neighbours_in_r²SCAN": "1 Al at 1.80 Å and 3 La at 2.51 to 2.62 Å", "Bader_charge_in_r²SCAN_e": -1.54, "against": "the line of O on the same kind of site in the perfect crystal", "shift_eV": {"r²SCAN": 0.18, "HSE06": 0.18, "PBEsol": 0.11}, "shift_from_the_mean_line_of_all_its_sites_eV": {"r²SCAN": 0.31, "HSE06": 0.31, "PBEsol": 0.24}, "agreement_between_methods": "The three methods agree on the sign. They span 0.07 eV, or 45% of their mean size.", "parts_in_r²SCAN_eV": {"initial_state": -0.16, "screening": 0.34}, "alignment_and_images_included_in_r²SCAN_eV": -0.5, "reference_sites_in_r²SCAN": [{"share": 0.33, "neighbours": "6 La at 2.73 Å", "Bader_charge_e": -1.44, "shift_from_the_mean_eV": -0.27}, {"is_this_atom's": true, "share": 0.67, "neighbours": "4 La at 2.37 to 2.45 Å", "Bader_charge_e": -1.37, "shift_from_the_mean_eV": 0.13}]}], "structure_in_r²SCAN": {"shape": "One Al lies 0.79 Å from a 7-fold site of La, with 4 O at 1.76 to 1.80 Å. One Ge lies 0.95 Å from a 7-fold site of La, with 2 O at 1.96 to 2.09 Å and 1 La at 3.24 Å. Those two atoms are 4.27 Å apart. Of the host's other atoms, these have drawn together: O–La from 3.68 to 2.62 Å, O–La from 3.68 to 2.63 Å and O–La from 3.68 to 2.73 Å. Of the host's other atoms, these have drawn apart: La–O from 2.45 to 3.99 Å.", "largest_force_eV_per_Å": 0.03, "triplet_above_the_closed_shell_at_this_structure_and_k_point_eV": 1.53, "nearest_and_most_shifted_atoms": {"columns": "atom, x, y and z (Å from the defect's middle), Bader charge (e), and initial-state shift (eV; Al 2p, Ge 2p, La 3d and O 1s) from its own site in the perfect crystal, or for one of the defect's own atoms from its reference", "rows": ["Al1 0.642 2.012 -0.325 +2.46 -0.42", "Ge2 -0.642 -2.012 0.325 +0.20 -1.91", "O3 0.835 0.352 0.223 -1.53 -0.47", "O4 2.157 2.958 -0.211 -1.53 -0.10", "O5 -0.913 2.900 -0.194 -1.54 -0.16", "O6 0.591 1.794 -2.112 -1.50 -0.06", "O7 -1.398 -3.802 0.082 -1.37 +0.25", "O8 0.733 -2.630 1.770 -1.39 +0.49", "La9 0.709 -4.952 0.438 +2.05 -0.27", "La10 0.378 -0.086 2.767 +2.09 +0.09", "La11 2.531 3.053 -2.788 +2.08 -0.26", "La12 2.608 -1.464 0.410 +2.03 -0.20", "La13 -1.329 3.102 -2.769 +2.08 -0.41", "La14 0.554 -0.507 -2.522 +2.00 +0.07", "O15 -1.508 -1.442 -2.908 -1.37 -0.42", "La16 -1.382 -3.763 -2.526 +2.04 -0.04", "O17 -3.531 -0.213 -0.341 -1.34 -0.58", "O18 0.549 4.542 2.111 -1.42 -0.50", "O19 2.899 0.832 2.126 -1.40 -0.58", "O20 -3.679 -2.728 2.102 -1.42 -0.55", "O21 -1.680 1.083 2.266 -1.38 -0.59", "La22 -1.405 3.128 3.524 +2.09 -0.49"]}, "references": {"Al_La(0)": "One Al lies 0.88 Å from a 7-fold site of La, with 4 O at 1.79 to 1.82 Å.", "Ge_La(+1)": "One Ge lies 0.79 Å from a 7-fold site of La, with 4 O at 1.77 to 1.82 Å."}, "primitive_cell_Å": ["3.9352 0.0000 0.0000", "-1.9676 3.4080 0.0000", "0.0000 0.0000 6.1270"], "supercell_matrix": [[2, 4, 0], [2, -2, 0], [-1, -2, -2]], "nearest_image_Å": 13.6}, "run_times": ["r²SCAN relaxation in VASP, with core levels and a triplet's single point, 3 runs (120 atoms): 2,466 to 4,892 s each on 16 vCPUs (AMD EPYC, Intel Xeon).", "r²SCAN relaxation of the perfect cell in VASP, with core levels (120 atoms): 924 s on 16 vCPUs (AMD EPYC).", "r²SCAN single point in VASP, for Bader charges, with no result: 3,294 s on 16 vCPUs (AMD EPYC).", "r²SCAN single point in VASP, and its Bader charges in critic2 (120 atoms): 334 s on 32 vCPUs (AMD EPYC).", "r²SCAN single point in VASP, and its Bader charges in critic2, 3 runs (120 atoms): 578 to 979 s each on 16 vCPUs (AMD EPYC).", "r²SCAN single points without a core hole and with each, in VASP, from a semilocal warm-up, 4 runs (120 atoms): 1,116 to 3,140 s each on 16 vCPUs (AMD EPYC).", "HSE06 single point without a core hole, in VASP, from a semilocal warm-up, 4 runs (120 atoms): 1,653 to 2,355 s each on 16 vCPUs (AMD EPYC).", "HSE06 single point with a core hole, in VASP, from a semilocal warm-up, 7 runs (120 atoms): 1,287 to 1,846 s each on 16 vCPUs (AMD EPYC, Intel Xeon).", "PBEsol single points without a core hole and with each, in VASP, from a semilocal warm-up, 4 runs (120 atoms): 292 to 1,022 s each on 16 vCPUs (AMD EPYC).", "PBEsol single point without a core hole, in VASP, from a semilocal warm-up (120 atoms): 240 s on 16 vCPUs (AMD EPYC)."]}